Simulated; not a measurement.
{"formula": "C15H15Cl5Cu5N3S3", "space_group": "Cm", "property": "refractive index and optical absorption", "method": {"name": "r²SCAN+rVV10 by independent particles, moved to HSE06's gap, without excitons, local fields, phonons or spin–orbit coupling", "program": "dft", "known_error": "In our tests on 54 crystals with direct gaps over 1.2 eV, it missed the refractive index measured below the gap by 3% on average, while Abbe numbers were about a quarter too high, and absorption near the edge was often only half the measured."}, "notes": ["Local fields would lower the index and the absorption most for light polarised perpendicular to its chains.", "The onsets share the error of HSE06's gap. In our tests on 80 compounds of Cu or Ag, HSE06 missed the measured gap by 0.35 eV on average, and was usually too narrow.", "Coordinates of k are in the reciprocal axes of the conventional cell.", "The remaining notes are on the crystal's structure and ground state.", "r²SCAN binds monovalent Cu in halides too weakly against divalent Cu and the metal, by 0.3 to 0.5 eV for each Cu atom in our tests against measurement. So it makes the real CuCl, CuBr and CuI unstable, and halides with less Cu too stable.", "r²SCAN+rVV10 puts Cu's and Ag's filled d levels too high, so such a compound's gap is typically 0.6 to 1.1 eV too narrow, and can close."], "structure": {"cell": {"a": 10.654, "b": 20.522, "c": 5.275, "beta": 107}, "sites": [["N", "2a", 0, 0, 0], ["N", "4b", 0.0169, 0.2301, 0.3301], ["H", "2a", 0.0693, 0, 0.9009], ["H", "4b", 0.0181, 0.1909, 0.4514], ["H", "4b", 0.1515, 0.1851, 0.1748], ["H", "4b", 0.1674, 0.281, 0.8933], ["H", "4b", 0.3294, 0.3949, 0.2508], ["H", "4b", 0.3806, 0.123, 0.1966], ["H", "4b", 0.3814, 0.2226, 0.4742], ["H", "4b", 0.4954, 0.3997, -0.0033], ["Cu", "2a", 0.5032, 0, 0.061], ["Cu", "4b", 0.1904, 0.4086, 0.6488], ["Cu", "4b", 0.3326, 0.0626, 0.6409], ["C", "2a", 0.8156, 0, 0.2699], ["C", "4b", 0.0257, 0.3373, 0.0257], ["C", "4b", 0.0952, 0.2291, 0.1712], ["C", "4b", 0.1017, 0.282, 0.0162], ["C", "4b", 0.3625, 0.4413, 0.1962], ["C", "4b", 0.4409, 0.2182, 0.3404], ["C", "4b", 0.4424, 0.1643, 0.1883], ["C", "4b", 0.4554, 0.4427, 0.0619], ["S", "2a", 0.694, 0, 0.4351], ["S", "4b", 0.0338, 0.4074, 0.8429], ["Cl", "2a", 0.33, 0, 0.2697], ["Cl", "4b", 0.1519, 0.1054, 0.6812], ["Cl", "4b", 0.3167, 0.3226, 0.6618]], "relaxed_in": "r²SCAN+rVV10", "starting_structure": "a measured one from the Crystallography Open Database"}, "values": {"refractive_index_at_long_wavelengths": 2.05, "electronic_permittivity": 4.21, "refractive_index_at_589_nm": 2.21, "refractive_index_at_589_nm_by_polarisation": {"at 52° from a": 1.98, "at 35° from c": 2.28, "along b": 2.34}, "birefringence_at_long_wavelengths": 0.27, "birefringence_at_589_nm": 0.355, "abbe_number": null, "onset_of_direct_absorption_at_1_per_μm_eV": 2.7, "onset_above_band_gap_eV": 0.12, "onset_of_direct_absorption_at_10_per_μm_eV": 2.85, "direct_absorption_at_589_nm_per_μm": 0, "efficiency_of_an_ideal_solar_cell_0.5_μm_thick_by_direct_absorption_percent": 8.3}, "ground_state": {"method": "r²SCAN+rVV10", "program": "dft", "energy_above_hull_meV_per_atom": 190, "magnetic_order": "none"}, "notes_on_the_results": {"notes": ["Every transition is moved up by 0.96 eV, which makes the least direct gap 2.70 eV, as in HSE06. The band gap in HSE06 is 2.58 eV, and without phonons nothing is absorbed between the two.", "The transition across r²SCAN+rVV10's least direct gap, at the zone-boundary point k = (0, 1, 0.5), is weak: its Kane energy 2|p|²/m is 0.20 eV, as a mean over polarisations. No transition at that point up to 3.0 eV higher has a mean Kane energy of 1 eV.", "The polarisations' onsets lie close together: their spread, from where one reaches 1 per μm to where all do, is 0.06 eV.", "Up to 10 eV, the mean ε₂, smoothed by 0.1 eV, has peaks of 3.5 at 3.2 eV, 2.2 at 4.0 eV and 4.9 at 6.0 eV.", "The mean index rises by 0.2270 from 656 to 486 nm, for an Abbe number of 5.3, which doesn't count, since the crystal absorbs at or near those wavelengths.", "Sunlight (AM1.5G) offers 5.3 mA/cm² above the band gap of 2.58 eV, of which a film 500 nm thick on a mirror, with no reflection at its front, absorbs 4.0 by direct transitions. With only the radiative loss of a perfect absorber with that gap, a film's efficiency would be 8.3%.", "The remaining notes are on the crystal's structure and ground state.", "Its volume ends 6% smaller than in the measured structure from which it began. The calculation leaves out thermal and zero-point expansion."]}, "run_times": {"this_property": ["HSE06 single point with band energies (46 atoms, 20 k-points, bands at 3 k-points): 43 s on 32 vCPUs (AMD EPYC).", "r²SCAN+rVV10 single point with independent-particle optics (46 atoms, 45 k-points, 244 bands, k·p interpolation between the k-points): 69 s on 16 vCPUs (AMD EPYC).", "r²SCAN+rVV10 single point with independent-particle optics (46 atoms, 45 k-points, 1 k-point for the optics, 63 empty bands): 69 s on 16 vCPUs (AMD EPYC).", "Together these used 60 vCPU-minutes."]}}